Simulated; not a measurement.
{"formula": "Na2Cr2O7", "space_group": "P-1", "property": "elastic stiffness", "method": {"name": "r²SCAN, from the stresses under strains of about 1% with the atoms relaxed, at 0 K", "program": "dft", "known_error": "In our tests of r²SCAN on semiconductors and insulators without moments, the bulk modulus was typically 6% from the measured one (167 crystals), and the shear modulus 4%, mostly too high (57)."}, "notes": ["The constants are the independent ones, in Voigt's notation, with x along a and y in the plane of a and b.", "The first three moduli are a polycrystal's, as Hill's means of Reuss's and Voigt's bounds, and they give the sound speeds and the Debye temperature. The hydrostatic bulk modulus is a single crystal's, in the limit of zero pressure. The minimum conductivity is Cahill's estimate of what vibrations alone would carry in the same solid fully disordered, at high temperature, and isn't the crystal's.", "An elastically stable crystal can still have unstable vibrations.", "The remaining notes are on the crystal's structure and ground state.", "In a chromate or an alkali metal's vanadate, the gap in r²SCAN can be too wide, as four were by 15 to 23% in our tests."], "caution": "Some of these results are doubtful; see the notes after them.", "structure": {"cell": {"a": 6.95, "b": 6.969, "c": 7.322, "alpha": 62.74, "beta": 85.12, "gamma": 82.86}, "sites": [["Na", "2i", 0.128, 0.2312, 0.3317], ["Na", "2i", 0.3404, 0.3855, 0.7456], ["Cr", "2i", 0.156, 0.7489, 0.2434], ["Cr", "2i", 0.3666, 0.8709, 0.8033], ["O", "2i", 0.0021, 0.3905, 0.7779], ["O", "2i", 0.0618, 0.8926, 0.3542], ["O", "2i", 0.2457, 0.7144, 0.7612], ["O", "2i", 0.3325, 0.5828, 0.3727], ["O", "2i", 0.2468, 0.9244, 0.0008], ["O", "2i", 0.3714, 0.1049, 0.6076], ["O", "2i", 0.4176, 0.2416, 0.1229]], "relaxed_in": "r²SCAN", "starting_structure": "a calculated one from the Materials Project"}, "values": {"bulk_modulus_GPa": 24.0, "shear_modulus_GPa": 11.3, "young_modulus_GPa": 29.4, "poisson_ratio": 0.3, "elastically_stable": true, "elastic_constants_GPa": {"C11": 51.3, "C12": 14.1, "C13": 13.5, "C22": 55.7, "C23": 13.4, "C33": 40.4, "C44": 10.0, "C55": 15.4, "C66": 11.8, "C14": 1.0, "C15": -9.3, "C16": -6.8, "C24": -1.1, "C25": -1.1, "C26": 1.2, "C34": 5.7, "C35": -2.7, "C36": -5.4, "C45": -7.9, "C46": 0.4, "C56": 2.3}, "density_g_per_cm3": 2.78, "hydrostatic_bulk_modulus_GPa": 22.5, "bulk_modulus_bounds_GPa": [22.5, 25.5], "shear_modulus_bounds_GPa": [8.1, 14.5], "universal_anisotropy_index": 4.1, "bulk_over_shear_modulus": 2.12, "young_moduli_along_x_y_z_GPa": [35.9, 46.2, 27.2], "linear_compressibilities_along_x_y_z_per_TPa": [15.3, 8.86, 20.3], "longitudinal_sound_speed_km_per_s": 3.75, "transverse_sound_speed_km_per_s": 2.02, "mean_sound_speed_km_per_s": 2.25, "debye_temperature_K": 277, "minimum_lattice_thermal_conductivity_W_per_m_K": 0.74}, "measured": ["Measured: density 2.52 g/cm³ (286 K)."], "ground_state": {"method": "r²SCAN", "program": "dft", "energy_above_hull_meV_per_atom": 0, "magnetic_order": "none"}, "notes_on_the_results": {"notes": ["The crystal is so anisotropic that its polycrystal's shear modulus, and what follows from that, is only a rough guide.", "The remaining notes are on the crystal's structure and ground state.", "The crystal's relaxation moved far from the starting structure."]}, "run_times": {"this_property": ["r²SCAN relaxation in a fixed cell for the elastic constants, 8 runs (22 atoms, 72 k-points): from 11 s (2 steps) to 30 s (5 steps) on 16 vCPUs (AMD EPYC), summing to 2.5 min.", "r²SCAN relaxation in a fixed cell for the elastic constants, 5 runs (22 atoms, 72 k-points): from 4 s (5 steps) to 4 s (6 steps) on one H100 GPU, summing to 19 s.", "Together these used 41 vCPU-minutes and 19 s of an H100."]}}